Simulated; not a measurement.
{"formula": "BaGa2", "space_group": "Imma", "property": "optical response and colour of a metal", "method": {"name": "r²SCAN", "program": "dft", "known_error": "In our tests on 21 metals, its reflectance near 633 nm missed the measured one by 4 percentage points in the median, but by 19 to 28 in copper, TiN and AuAl₂, and in an earlier test by 38 in VN."}, "notes": ["The spectrum is that of independent particles, without local fields or spin–orbit coupling. The free electrons' damping isn't calculated, but taken as 0.1 eV. The transitions between bands are smeared by 0.1 eV, and their lifetimes, which would smooth peaks and dips, are left out.", "A reflectance is a flat surface's at normal incidence, and the colour is that of its mirror reflection in daylight. They and ε are means over polarisations. The film is free-standing and has that mean ε, and the sunlight is AM1.5G. The sphere is far smaller than the wavelength, and a value for a range is a mean over photon energy.", "The lowest plasmon is taken as the first energy at which ε₁ rises through zero with an ε₂ under 2, or under 5 if that zero is sharp. The strongest peak of energy loss can lie far higher. Over 8 eV ε₁ often grazes zero, so the plasmon can be many eV wide, and another zero could have counted. Its energy hasn't been tested against measurement."], "caution": "The crystal's structure or ground state is in some doubt; see the notes after the results.", "values": {"unscreened_plasma_energy_of_free_electrons_eV": 2.26, "least_unscreened_plasma_energy_over_polarisations_eV": 1.87, "polarisation_of_plasmon_and_onset": "along a", "lowest_plasmon_eV": 11.27, "interband_onset_eV": null, "reflectance_percent": {"450 nm": 61, "550 nm": 59, "633 nm": 58, "650 nm": 57}, "permittivity_at_633_nm": {"ε1": 7.5, "ε2": 32}, "interband_ε2": {"0.5 eV": 28, "0.75 eV": 22, "1 eV": 18, "1.25 eV": 24, "1.5 eV": 33, "2 eV": 31, "3 eV": 20, "5 eV": 4.3}, "colour_CIELAB": {"L*": 81, "a*": 0, "b*": -2, "C*": 2}, "sunlight_absorbed_by_an_opaque_piece_percent": 43, "daylight_through_a_10_nm_film_percent": 15, "width_of_hyperbolic_range_eV": 0.0, "absorption_of_a_small_sphere_in_water_um2_per_um3": {"400 to 700 nm": 10, "700 to 1350 nm": 3.1}, "mean_interband_ε2_from_800_to_2500_nm": 25}, "structure": {"cell": {"a": 4.907, "b": 8.164, "c": 7.739}, "sites": [["Ba", "4e", 0, 0.25, 0.0587], ["Ga", "8h", 0, 0.0775, 0.6581]], "relaxed_in": "r²SCAN", "starting_structure": "a calculated one from the Alexandria database"}, "ground_state": {"method": "r²SCAN", "program": "dft", "energy_above_hull_meV_per_atom": 36, "magnetic_order": "none"}, "notes_on_the_results": {"notes": ["The free electrons' plasma energy is 2.26 eV (2.6 along a, 1.9 along b and 2.2 along c). The plasmon is given for light polarised along a, where the crystal conducts best. That polarisation's ε₁ first rises through zero at 0.35 eV, but with an ε₂ of 45 that is too damped to count as a plasmon. The lowest zero that is sharp, or has little loss, is the plasmon at 11.27 eV.", "Up to 8 eV, the mean ε₂ of the transitions between bands has local peaks of 30 at 0.6 eV and 33 at 1.5 eV. For light polarised along a, the ε₂ of the transitions between bands is already over 1 at 0.3 eV, the lowest energy that is looked at, so no onset is given. A clear window, in which it stays under 1 just above the plasmon, is looked for only where the plasmon lies under 5 eV.", "At 633 nm, depending on the polarisation, it reflects 55% along a, 61% along b and 57% along c, a contrast of 6 points.", "The absorption of a small sphere of it in water has no strong, clear peak between 0.5 and 5 eV, but rises to 118 μm² per μm³ by 5 eV. The sphere's plasmon needs ε₁ near −3.5 and a small ε₂.", "From 2.08 eV to 2.63 eV, ε₁ is negative for one polarisation and positive for another, and that is the widest of several such stretches. But to count as hyperbolic it has to be larger in size than ε₂ in both, and no such range is 0.05 eV wide. Within that stretch it comes nearest at 2.22 eV, where ε is 3.1 + 31i along a, −2.9 + 29i along b and 2.4 + 27i along c.", "The remaining notes are on the crystal's structure and ground state.", "The crystal lies 36 meV per atom above another structure of this formula, one from the Materials Project in space group P6/mmm."]}, "run_times": {"this_property": ["r²SCAN single point with independent-particle optics (6 atoms, 384 k-points, 96-point k-mesh for the optics, 91 bands, k·p interpolation between the k-points): 41 s on 4 vCPUs (Intel Xeon)."]}}